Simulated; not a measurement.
{"formula": "CsFe2SnBr8", "space_group": "P1", "property": "effective masses", "method": {"name": "r²SCAN+U+rVV10 without spin–orbit coupling or phonons, as the bare bands' conductivity masses, averaged over each edge's carriers at 300 K", "program": "The DFT code and BoltzTraP2 26.3.1"}, "notes": ["A carrier's mass is the harmonic mean over directions.", "The distance to the next band is the least at one k-point, among the states within 0.1 eV of the edge.", "Spin–orbit coupling on its heavy atoms can change the masses markedly.", "The moments are held in their order, which a real crystal may have lost at 300 K. Another order, even of nearly the same energy, can halve or double a heavy mass.", "Values are capped at 50 mₑ. A heavier mass is only rough, and the interpolation's noise can make it far too light.", "These masses can depend strongly on the U, and with the same U two codes differed by a quarter in one of our tests. Real carriers in such a crystal may hop as small polarons, which are left out.", "The remaining notes are on the crystal's structure and ground state.", "In our tests on five chlorides and bromides, the gap in r²SCAN with a U was up to 1.5 eV too narrow.", "r²SCAN+U+rVV10 can choose the wrong magnetic order, or give one to a crystal that really has none.", "With a U, an order of the d orbitals can distort a crystal far more than it really does."], "caution": "Some of these results are doubtful; see the notes after them.", "structure": {"cell": {"a": 6.857, "b": 6.861, "c": 10.5, "alpha": 89.89, "beta": 71.19, "gamma": 60.15}, "sites": [["Cs", "1a", 0, 0, 0], ["Fe", "1a", 0.4964, 0.2465, 0.7657], ["Fe", "1a", 0.5012, 0.7487, 0.2455], ["Sn", "1a", 0.9945, 0.502, 0.5185], ["Br", "1a", 0.1044, 0.8178, 0.3277], ["Br", "1a", 0.2183, 0.5705, 0.6796], ["Br", "1a", 0.3167, 0.3411, 0.0097], ["Br", "1a", 0.4916, 0.0769, 0.3235], ["Br", "1a", 0.5381, 0.8895, 0.6729], ["Br", "1a", 0.6558, 0.6715, 0.0061], ["Br", "1a", 0.7503, 0.4332, 0.3259], ["Br", "1a", 0.8979, 0.2083, 0.6804]], "relaxed_in": "r²SCAN+U+rVV10 (U = 2.5 eV on Fe)", "starting_structure": "a calculated one from the Alexandria database"}, "values": {"electron_mass_mₑ": 20, "electron_masses_by_direction_mₑ": {"along b": 6.9, "at 25° from the normal to the bc plane": "over 50", "at 4° from the normal to the ab plane": "over 50"}, "electron_density_of_states_mass_mₑ": 9.4, "effective_density_of_conduction_states_at_300_K_per_cm3": 7.3e+20, "distance_to_the_next_conduction_band_of_its_spin_eV": 0.04, "hole_mass_mₑ": 33, "hole_masses_by_direction_mₑ": {"at 8° from [110]": 17, "at 8° from [1−10]": 44, "at 2° from the normal to the ab plane": "over 50"}, "hole_density_of_states_mass_mₑ": 12, "effective_density_of_valence_states_at_300_K_per_cm3": 1.1e+21, "distance_to_the_next_valence_band_of_its_spin_eV": 0.16}, "ground_state": {"method": "r²SCAN+U+rVV10", "program": "dft", "energy_above_hull_meV_per_atom": 101, "magnetic_order": "antiferromagnetic"}, "notes_on_the_results": {"notes": ["Electrons: 6.91 mₑ along b, 140 at 25° from the normal to the bc plane and 920 at 4° from the normal to the ab plane, with a harmonic mean of 19.6. Their density-of-states mass, with all bands and valleys, is 9.43 mₑ. At the edge's own wavevector, the next band of its spin lies 0.08 eV higher. Among the states within 0.1 eV of the edge, that vertical distance falls to about 0.04 eV.", "Holes: 16.7 mₑ at 8° from [110], 44.2 at 8° from [1−10] and 110 at 2° from the normal to the ab plane, with a harmonic mean of 32.8. Their density-of-states mass, with all bands and valleys, is 12.3 mₑ. At the edge's own wavevector, the next band of its spin lies 0.28 eV lower. Among the states within 0.1 eV of the edge, that vertical distance falls to about 0.16 eV.", "The magnetic cell is twice as large as the crystal's primitive cell. That folds the bands, so the next band can be the same one, brought from another wavevector.", "The remaining notes are on the crystal's structure and ground state.", "The crystal's relaxation began in space group R-3 with 12 atoms in the primitive cell, and didn't keep that symmetry."], "on_the_method": {"known_error": "We have no test on magnets or on bands as narrow as its electrons' and holes', whose masses depend strongly on the functional and the U, and whose real carriers often hop as small polarons."}}, "run_times": {"this_property": ["r²SCAN+U+rVV10 single point with band energies, 5 runs (24 atoms, 54 k-points, spin-polarised): from 47 s (bands at 1 k-point) to 10 min (bands at 320 k-points) on 16 vCPUs, summing to 21 min.", "BoltzTraP2, band interpolation and Boltzmann transport (24 atoms, 16 bands, 203 irreducible k-points): 5 s on 4 vCPUs (AMD EPYC).", "Together these used 5.7 vCPU-hours."]}}